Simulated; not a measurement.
{"title": "Selective deposition: a molecule's loss from a full layer of Si(nPr)(OMe)₃ [trimethoxy(propyl)silane] on amorphous Ta₂O₅ with 4.7 OH per nm², by H₂O [water]", "notation": "A star marks what is bound to the surface. Where an atom or a bond is called the face's, it may be the layer's.", "scope": "Only a few sorts of loss were searched, and “the by-product” is whatever leaves the layer. No other isomer of what leaves was searched.", "series": [{"series": "Selective deposition: a molecule's loss from a layer of Si(nPr)(OMe)₃ [trimethoxy(propyl)silane] on each surface, by H₂O [water]", "what_changes": "the surface"}, {"series": "Selective deposition: a molecule's loss from a layer of each inhibitor on amorphous Ta₂O₅ with 4.7 OH per nm², by H₂O [water]", "what_changes": "the inhibitor"}, {"series": "Selective deposition: a molecule's loss from a layer of Si(nPr)(OMe)₃ [trimethoxy(propyl)silane] on amorphous Ta₂O₅ with 4.7 OH per nm², by each co-reactant", "what_changes": "the co-reactant"}], "method": {"slab": "The slab was cut from a glass that the learned potential PET-MAD-S 1.6 quenched from the melt, and that r²SCAN+rVV10 relaxed to zero stress. Its lower part is held, and carries three split water molecules. That potential placed the water, and annealed the slab, and r²SCAN+rVV10 then chose among several forms. It carries a layer of SiC₅H₁₃O₂ from Si(nPr)(OMe)₃, held by Si–O bonds, in place of some of the face's H (Si(nPr)(OMe)₃ + H* → SiC₅H₁₃O₂* + CH₄O), with 2 in the cell, or 1.6 per nm². Learned potentials proposed that packing, and it's full by our own criterion. For each sort of loss up to three molecules were tried, from the half that the potential finds better held (or the nearest pairs, for a disulfide), and the easiest is given. A weaker one may go sooner, and the last ones later. For this record DFT relaxed all but the 49 held atoms of the slab's 142 (Ta₂₄Si₂C₁₀H₃₆O₇₀), in a periodic cell of 11.13 by 11.42 Å at 92° (1.27 nm²) that is 32.5 Å high.", "dft": "Plane-wave PAW DFT, with a cutoff of 540 eV (around which the plane waves fade out), the Γ point alone, Gaussian smearing of 0.01 eV and a dipole correction. Each gas is one molecule in a box, at the same cutoff. Structures were converged on r²SCAN+rVV10's own forces, to 0.03 eV/Å unless a doubt says otherwise, by our optimiser, in which a learned potential only chooses the next point. Each energy is then a single point with a search for lower electronic states, magnetic ones included. The values in HSE06-D3(BJ), optB88-vdW, rev-vdW-DF2 and ωB97M-V are such single points on r²SCAN+rVV10's structures, and not those methods' own minima or saddles.", "search_for_poses": "The bound state is the lowest unreacted one that the searches for reactions met, so only places near the reacting sites were tried.", "search_for_reactions": "The sorts of reaction were chosen by rule, from the molecule's groups and the face's sites. Each was searched with the potential PET-MAD (PET-MAD-S 1.6, learned from r²SCAN without spin), with D3(BJ) added, from many docked starts at a few sites of each kind, by climbing from half-made bonds and by driving them. DFT followed the likeliest paths of the likeliest sorts, going by their tops and by how firmly their products are held. A product is its own path's, and a lower one may lie at another site. A saddle has a negative curvature in DFT, and was followed down on both sides. No barrier was searched for between the gas, the bound state and a path's own start. A lower path, or another reaction altogether, may exist.", "warnings": "The optimiser's points go through the program's interface for dynamics, which can warn of a trajectory's energy whenever the search jumps to an unrelated structure. A real change of electronic state at a given structure shows against its single point, and is then listed as a doubt.", "states": "All of these are r²SCAN+rVV10's, unless a key names another method. An atom's number is its place in the cell, and a bonded neighbour is any atom within about 1.3 times the sum of the covalent radii, which at a saddle can be a mere contact. Energies count from the surface before the step, with any arriving gas far away. An imaginary wavenumber is from DFT's curvature along a direction that the optimiser's model gave, so its size is a lower limit. A slab's gap and edges are those of the whole thin slab at its k-points, surface states and underside included, so they aren't the material's own. Where a molecule has no bound empty level, its LUMO is a state of its box. The dipole is the whole cell's, and is positive where its positive end is on top. Lists of vibrations hold the other atoms still, and so can give a smaller imaginary one. Positions are those of the molecule and the atoms that hold it, with the vacuum along +z."}, "known_errors": ["This method's transition states missed our check against measurements: r²SCAN+rVV10 put 18 of 19, mostly of small molecules on silicon and metals, lower against the gas than experiments do, and was off by 0.38 eV on average (76% of their mean size, or 3.7 decades in a rate at 250 °C), and rev-vdW-DF2 by 0.30 eV (59%). A second check judged r²SCAN+rVV10's mean errors by pass marks that we fixed beforehand. Its measurements are mostly of small molecules, and its desorptions mostly of weakly bound ones, near 200 K. The 55 free-energy barriers to desorption from metals were 22% off, mostly too high, which passes, but is no better than guessing one value for all (rev-vdW-DF2 was 30% off, mostly too low, and misses). Without Au and Ag r²SCAN+rVV10's error is 32%, which would miss. The 31 on bare oxides and graphite were 18% off, which passes (rev-vdW-DF2 was 29% off, and misses). The 20 prefactors of desorption were 1.5 decades off, mostly too high, which only just passes, but is no better than guessing one value for all. The 16 free-energy barriers to a first reaction on metals were 26% off, mostly too low, which misses (rev-vdW-DF2 was 26% off, mostly too low, and misses). The 14 free-energy barriers to a layer's decomposition on metals were 51% off, mostly too high, which misses, and is no better than guessing one value for all (rev-vdW-DF2 was 50% off, and misses). The worst was four times too high, in a perfect layer that left its fragments no free site, and 3 more layers gave no value. The 10 chances that a precursor reacts at a collision were 4.2 decades off, too high in 8, which misses, and is no better than guessing one value for all (rev-vdW-DF2 was 4.0 decades off, too high in 8, and misses). About half of those references are our estimates from the dose that saturates a face, whereas the calculation is for its best site. The 12 chances that H₂ or CH₄ reacts at a collision with a metal were 1.6 decades off, too high in 12, which passes (rev-vdW-DF2 was 1.0 decades off, too high in 10, and passes). The 43 full layers' densities were 27% off, which misses. On metals the outcome was right for 42 of 43 molecules that react on heating, and 18 of 27 that leave whole, which misses. Another 5 of its slowest cases hadn't ended. No rate was checked for a precursor of Mo, Ru or Hf, on a native oxide, or for any precursor on a layer.", "Outside the rates, energies are electronic ones, extrapolated to no smearing, with no zero-point, thermal or entropy terms and no spin–orbit coupling. They hold for this slab and coverage, and the slab's size wasn't varied for this case.", "The layer is one small, perfect patch, and its neighbours' rearranging adds noise to every energy. A molecule beside a gap, a step or an earlier loss may go much sooner. One that has made further bonds to the face or to its neighbours, which this layer leaves out, may go much later.", "These are calculated steps on ideal slabs, and no forecast of whether or where a film grows, even where the methods agree. A rule that we built on such steps called 22 of 50 published cases of selective deposition rightly (44%), where always saying “no selectivity” gets 25.", "The Ta₂O₅ slab isn't in its lowest form. The values here count from the slab as it was prepared, unless they say otherwise."], "doubts": ["This is one patch of 1.3 nm² of one glass, whose sites differ from each other and from other patches'.", "Some of these results are doubtful; see the notes after them."], "binding": {"value": {"quantity": "adsorption energy, which is negative where it binds. With its sign turned it's the barrier to desorption, if none lies in the way of adsorption", "eV": {"r²SCAN+rVV10": -0.55, "HSE06-D3(BJ)": -0.52, "optB88-vdW": -0.54, "rev-vdW-DF2": -0.5, "ωB97M-V": -0.49}, "agreement": "The slab's 5 methods with dispersion agree on the sign, and span 0.06 eV, or 11% of r²SCAN+rVV10's value."}, "held_by": "1 hydrogen bond between its O and the face's H and 1 hydrogen bond between its H and the face's O", "shortest_distances_Å": {"its O to the face's H": 1.76, "its H to the face's O": 1.92}, "states": {"the surface alone": {"bonded_neighbours_Å": {"O94": "H95 0.98, Ta77 1.88", "H96": "O79 0.96"}, "bader_charges_e": {"O94": -1.22, "H96": 0.6}, "gap_eV": {"r²SCAN+rVV10": 3.7, "HSE06-D3(BJ)": 4.77}, "band_edges_from_the_vacuum_eV": {"r²SCAN+rVV10": {"highest_filled": -6.67, "lowest_empty": -2.97}, "HSE06-D3(BJ)": {"highest_filled": -7.42, "lowest_empty": -2.65}}, "dipole_e_Å": 0.3}, "the free molecule": {"bonded_neighbours_Å": {"O143": "H144 0.96, H145 0.96", "H145": "O143 0.96"}, "bader_charges_e": {"O143": -1.13, "H145": 0.57}, "homo_lumo_gap_eV": {"r²SCAN+rVV10": 7.22, "HSE06-D3(BJ)": 7.97}}, "the bound molecule": {"bonded_neighbours_Å": {"O94": "H95 0.98, Ta77 1.93", "H96": "O79 0.98", "O143": "H144 0.96, H145 0.98", "H145": "O143 0.98"}, "bader_charges_e": {"O94": -1.25, "H96": 0.65, "O143": -1.18, "H145": 0.62, "sum over the atoms from the gas": 0.01}, "gap_eV": {"r²SCAN+rVV10": 3.73, "HSE06-D3(BJ)": 4.8}, "dipole_e_Å": 0.39}}, "vibrations": {"method": "r²SCAN+rVV10, harmonic, with imaginary wavenumbers written as negative", "moving_atoms": "H4O2", "zero_point_energy_less_the_reactants_eV": 0.09, "wavenumbers_per_cm": [3848, 3546, 3299, 3246, 1644, 1052, 906, 865, 829, 637, 617, 338, 297, 251, 219, 175, 123, 53]}, "positions_Å": "Ta77 -4.52 0.38 16.03; O79 -2.60 -0.57 16.12; O94 -4.66 0.06 17.93; H95 -5.23 -0.61 18.37; H96 -2.27 -0.97 16.96; O143 -2.27 -1.25 18.70; H144 -1.66 -0.68 19.17; H145 -3.12 -0.77 18.71"}, "reactions": [{"sort": "the group's replacement by the co-reactant", "equation": "C₅H₁₃O₃Si* + H₂O → C₅H₁₄O₃Si + OH*", "reacting_bonds": {"where_the_path's_search_began": "at a Ta atom bonded to six O, for the first molecule that was tried", "bonds_to_form": ["H144–O97", "O143–Ta76"], "bonds_to_break": ["O143–H144"], "bonds_free_to_break_or_stay": ["O97–Ta76"]}, "outcome": "One saddle was found on the path.", "values": [{"quantity": "barrier, from the bound molecule to the highest saddle", "eV": {"r²SCAN+rVV10": 1.1, "HSE06-D3(BJ)": 1.19, "optB88-vdW": 1.1, "rev-vdW-DF2": 1.07, "ωB97M-V": 1.21}, "agreement": "The slab's 5 methods with dispersion span 0.14 eV, or 13% of r²SCAN+rVV10's value."}, {"quantity": "energy of the highest saddle, from the reactants apart", "eV": {"r²SCAN+rVV10": 0.55, "HSE06-D3(BJ)": 0.68, "optB88-vdW": 0.56, "rev-vdW-DF2": 0.57, "ωB97M-V": 0.71}, "agreement": "The slab's 5 methods with dispersion agree on the sign, and span 0.16 eV, or 29% of r²SCAN+rVV10's value."}, {"quantity": "reaction energy with all the products on the surface, from the reactants apart", "eV": {"r²SCAN+rVV10": -0.03, "HSE06-D3(BJ)": 0.02, "optB88-vdW": -0.01, "rev-vdW-DF2": -0.05, "ωB97M-V": 0.08}, "agreement": "The slab's 5 methods with dispersion disagree on the sign, and span 0.13 eV."}, {"quantity": "reaction energy with the by-product in the gas, from the reactants apart", "eV": {"r²SCAN+rVV10": 1.46, "HSE06-D3(BJ)": 1.74, "optB88-vdW": 1.7, "rev-vdW-DF2": 1.34, "ωB97M-V": 1.59}, "agreement": "The slab's 5 methods with dispersion agree on the sign, and span 0.40 eV, or 27% of r²SCAN+rVV10's value."}, {"quantity": "desorption energy of the by-product, which includes the surface's relaxation afterwards, with no barrier searched for", "eV": {"r²SCAN+rVV10": 1.49, "HSE06-D3(BJ)": 1.71, "optB88-vdW": 1.71, "rev-vdW-DF2": 1.39, "ωB97M-V": 1.51}, "agreement": "The slab's 5 methods with dispersion agree on the sign, and span 0.32 eV, or 21% of r²SCAN+rVV10's value."}], "states": [{"state": "the path's start", "is": "a minimum", "energy_eV": -0.27, "lengths_Å": {"H144–O97": 1.69, "O143–Ta76": 3.54, "O143–H144": 0.99, "O97–Ta76": 2.02}, "other_bonds_since_the_reactants": "Ta57–O143 formed"}, {"state": "the saddle", "is": "a saddle", "energy_eV": 0.55, "lengths_Å": {"H144–O97": 1.07, "O143–Ta76": 2.15, "O143–H144": 1.35, "O97–Ta76": 2.47}, "angles_deg": {"O143–H144–O97": 146, "Ta76–O97–H144": 72, "H144–O143–Ta76": 82, "O97–Ta76–O143": 60}, "imaginary_wavenumber_per_cm": 56, "bonded_neighbours_Å": {"Ta76": "O58 1.89, O80 1.91, O81 2.02, O55 2.05, O143 2.15, O65 2.15, O97 2.47", "O97": "H144 1.07, Si101 1.63, Ta76 2.47", "O143": "H145 0.97, Ta76 2.15", "H144": "O97 1.07"}, "bader_charges_e": {"Ta76": 3.06, "O97": -1.51, "O143": -1.23, "H144": 0.64}, "gap_eV": {"r²SCAN+rVV10": 3.76, "HSE06-D3(BJ)": 4.87}, "dipole_e_Å": 0.42}, {"state": "the path's end", "is": "a minimum", "energy_eV": -0.03, "lengths_Å": {"H144–O97": 0.99, "O143–Ta76": 1.99, "O143–H144": 1.64, "O97–Ta76": 4.18}, "bonded_neighbours_Å": {"Ta76": "O80 1.90, O58 1.92, O81 1.96, O143 1.99, O55 2.03, O65 2.15", "O97": "H144 0.99, Si101 1.61", "O143": "H145 0.96, Ta76 1.99", "H144": "O97 0.99"}, "bader_charges_e": {"Ta76": 3.08, "O97": -1.52, "O143": -1.23, "H144": 0.66}, "gap_eV": {"r²SCAN+rVV10": 3.79, "HSE06-D3(BJ)": 4.87}, "dipole_e_Å": 0.38}, {"state": "the surface after the step", "is": "a minimum", "lengths_Å": {"O143–Ta76": 1.93}, "bonded_neighbours_Å": {"Ta76": "O80 1.91, O143 1.93, O58 1.95, O81 1.97, O55 2.04, O65 2.15", "O143": "H145 0.96, Ta76 1.93"}, "bader_charges_e": {"Ta76": 3.08, "O143": -1.2}, "gap_eV": {"r²SCAN+rVV10": 3.77, "HSE06-D3(BJ)": 4.88}, "band_edges_from_the_vacuum_eV": {"r²SCAN+rVV10": {"highest_filled": -6.42, "lowest_empty": -2.64}, "HSE06-D3(BJ)": {"highest_filled": -7.2, "lowest_empty": -2.32}}, "dipole_e_Å": 0.54}, {"state": "the leaving gas", "is": "a molecule of SiC₅H₁₄O₃", "lengths_Å": {"H144–O97": 0.96}, "bonded_neighbours_Å": {"O97": "H144 0.96, Si101 1.64", "H144": "O97 0.96"}, "bader_charges_e": {"O97": -1.43, "H144": 0.6}, "homo_lumo_gap_eV": {"r²SCAN+rVV10": 6.63, "HSE06-D3(BJ)": 7.11}}], "vibrations_at_its_top": {"method": "r²SCAN+rVV10, harmonic, with imaginary wavenumbers written as negative", "moving_atoms": "C5H16O5Si", "zero_point_energy_less_the_reactants_eV": 0.05, "wavenumbers_per_cm": [3650, 3109, 3109, 3094, 3090, 3075, 3072, 3039, 3028, 3014, 3005, 2994, 2975, 2956, 2906, 2008, 1500, 1499, 1496, 1492, 1491, 1488, 1479, 1473, 1471, 1422, 1396, 1387, 1353, 1322, 1235, 1223, 1210, 1201, 1181, 1168, 1091, 1085, 1063, 1042, 1035, 1005, 985, 927, 909, 905, 831, 806, 781, 765, 738, 674, 653, 613, 585, 525, 466, 416, 348, 335, 309, 301, 272, 270, 257, 245, 208, 192, 160, 144, 135, 127, 116, 101, 90, 77, 70, 62, 59, 36, -45]}, "positions_Å": {"the saddle": "O55 2.84 4.66 12.82; O58 1.36 6.79 12.56; O65 0.81 3.96 13.87; Ta76 1.81 5.85 14.13; O80 2.71 7.44 14.71; O81 0.10 6.56 14.93; O97 1.73 5.12 16.49; Si101 1.30 4.00 17.59; C102 0.56 -0.13 17.11; C103 0.54 1.23 17.80; C104 0.92 2.36 16.84; H105 0.23 -0.93 17.78; H106 -0.09 -0.12 16.24; H107 1.56 -0.39 16.76; H108 -0.45 1.43 18.22; H109 1.23 1.22 18.66; H110 1.85 2.09 16.31; H111 0.18 2.44 16.04; C112 3.77 3.31 18.34; O113 2.50 3.84 18.69; H114 4.24 3.88 17.53; H115 3.69 2.26 18.02; H116 4.42 3.36 19.22; C117 0.07 5.90 19.01; O118 0.00 4.59 18.42; H119 0.51 6.61 18.31; H120 -0.95 6.21 19.24; H121 0.65 5.86 19.92; O143 3.59 5.12 15.09; H144 2.75 5.05 16.15; H145 3.82 4.23 14.79", "the surface after the step": "O55 2.90 4.63 12.92; O58 1.27 6.74 12.42; O65 0.76 3.93 13.80; Ta76 1.73 5.83 14.09; O80 2.86 7.34 14.43; O81 0.13 6.56 14.98; O143 2.58 4.97 15.59; H145 3.23 4.27 15.60"}}, {"sort": "the group's removal with the co-reactant", "equation": "C₅H₁₃O₂Si* + H₂O → C₅H₁₄O₃Si + H*", "reacting_bonds": {"where_the_path's_search_began": "with its proton passed on by an OH bonded to one Ta, for the first molecule that was tried", "bonds_to_form": ["Si101–O143", "H144–O82", "H98–O97"], "bonds_to_break": ["O143–H144", "Si101–O97", "O82–H98"]}, "outcome": "Two saddles were found on the path.", "doubts": ["Some of these results are doubtful; see the notes after them."], "values": [{"quantity": "barrier, from the bound molecule to the highest saddle", "eV": {"r²SCAN+rVV10": 2.44, "HSE06-D3(BJ)": 2.66, "optB88-vdW": 2.54, "rev-vdW-DF2": 2.47, "ωB97M-V": 2.54}, "agreement": "The slab's 5 methods with dispersion span 0.22 eV, or 9% of r²SCAN+rVV10's value."}, {"quantity": "energy of the highest saddle, from the reactants apart", "eV": {"r²SCAN+rVV10": 1.89, "HSE06-D3(BJ)": 2.14, "optB88-vdW": 2.0, "rev-vdW-DF2": 1.97, "ωB97M-V": 2.04}, "agreement": "The slab's 5 methods with dispersion agree on the sign, and span 0.25 eV, or 13% of r²SCAN+rVV10's value."}, {"quantity": "reaction energy with all the products on the surface, from the reactants apart", "eV": {"r²SCAN+rVV10": -0.26, "HSE06-D3(BJ)": -0.08, "optB88-vdW": -0.15, "rev-vdW-DF2": -0.1, "ωB97M-V": -0.27}, "agreement": "The slab's 5 methods with dispersion agree on the sign, and span 0.19 eV, or 73% of r²SCAN+rVV10's value."}, {"quantity": "reaction energy with the by-product in the gas, from the reactants apart", "eV": {"r²SCAN+rVV10": 1.46, "HSE06-D3(BJ)": 1.69, "optB88-vdW": 1.7, "rev-vdW-DF2": 1.37, "ωB97M-V": 1.57}, "agreement": "The slab's 5 methods with dispersion agree on the sign, and span 0.33 eV, or 23% of r²SCAN+rVV10's value."}, {"quantity": "desorption energy of the by-product, which includes the surface's relaxation afterwards, with no barrier searched for", "eV": {"r²SCAN+rVV10": 1.72, "HSE06-D3(BJ)": 1.77, "optB88-vdW": 1.85, "rev-vdW-DF2": 1.46, "ωB97M-V": 1.84}, "agreement": "The slab's 5 methods with dispersion agree on the sign, and span 0.39 eV, or 23% of r²SCAN+rVV10's value."}], "notes": ["Where two minima follow each other on the path, the saddle between them wasn't located. They can differ in conformation or in bonding."], "states": [{"state": "saddle 2", "is": "a saddle", "energy_eV": 1.89, "lengths_Å": {"Si101–O143": 1.92, "H144–O82": 1.14, "H98–O97": 0.96, "O143–H144": 1.34, "Si101–O97": 1.8, "O82–H98": 4.12}, "angles_deg": {"H144–O143–Si101": 134, "O97–Si101–O143": 84, "O143–H144–O82": 174, "H98–O82–H144": 28, "Si101–O97–H98": 108, "O82–H98–O97": 116}, "imaginary_wavenumber_per_cm": 536, "bonded_neighbours_Å": {"O82": "H144 1.14, Ta72 1.84", "O97": "H98 0.96, Si101 1.80, Ta76 2.23", "H98": "O97 0.96", "Si101": "O118 1.65, O113 1.71, O97 1.80, O143 1.92, C104 1.89", "O143": "H145 0.96, Si101 1.92", "H144": "O82 1.14"}, "bader_charges_e": {"O82": -1.17, "O97": -1.37, "H98": 0.59, "Si101": 3.22, "O143": -1.32, "H144": 0.65}, "gap_eV": {"r²SCAN+rVV10": 2.4, "HSE06-D3(BJ)": 3.43}, "dipole_e_Å": 0.09}, {"state": "the path's end", "is": "a minimum", "energy_eV": -0.26, "lengths_Å": {"Si101–O143": 1.61, "H144–O82": 0.96, "H98–O97": 0.96, "O143–H144": 5.11, "Si101–O97": 3.87, "O82–H98": 5.82}, "bonded_neighbours_Å": {"O82": "H144 0.96, Ta72 1.91", "O97": "H98 0.96, Ta76 2.00", "H98": "O97 0.96", "Si101": "O143 1.61, O118 1.63, O113 1.70, C104 1.84", "O143": "H145 0.98, Si101 1.61", "H144": "O82 0.96"}, "bader_charges_e": {"O82": -1.2, "O97": -1.21, "H98": 0.58, "Si101": 3.22, "O143": -1.49, "H144": 0.61}, "gap_eV": {"r²SCAN+rVV10": 3.72, "HSE06-D3(BJ)": 4.83}, "dipole_e_Å": 0.43, "other_bonds_since_the_reactants": "Ta60–O113 formed"}, {"state": "the surface after the step", "is": "a minimum", "lengths_Å": {"H144–O82": 0.96, "H98–O97": 0.96, "O82–H98": 5.83}, "bonded_neighbours_Å": {"O82": "H144 0.96, Ta72 1.90", "O97": "H98 0.96, Ta76 1.92", "H98": "O97 0.96", "H144": "O82 0.96"}, "bader_charges_e": {"O82": -1.19, "O97": -1.18, "H98": 0.59, "H144": 0.61}, "gap_eV": {"r²SCAN+rVV10": 3.75, "HSE06-D3(BJ)": 4.85}, "band_edges_from_the_vacuum_eV": {"r²SCAN+rVV10": {"highest_filled": -6.51, "lowest_empty": -2.77}, "HSE06-D3(BJ)": {"highest_filled": -7.29, "lowest_empty": -2.44}}, "dipole_e_Å": 0.45}], "notes_on_the_results": {"doubts": ["By saddle 1, Ta62–O84 formed too. The energies include that."]}}], "rates": {"about": "Rates are by transition-state theory, from each named method's energies on r²SCAN+rVV10's structures, with a value for each temperature. The spread is the range of the methods' logarithms. rev-vdW-DF2 and optB88-vdW are close kin, so their agreement shows little. Gases are ideal, with their translation, rigid rotation, symmetry number and spin. Calculated vibrations are r²SCAN+rVV10's harmonic ones, of the whole molecule and of the surface's light atoms that it engages. A small imaginary one counts as real, and any under 50 cm⁻¹ is raised to that. Estimated vibrations come from a rule of ours, which turns a gas's rigid motions into soft vibrations and is fitted to calculated ones, so their prefactors are only typical ones. On 919 calculated states, most of them outside that fit, it misses the free energy's thermal part by 12% on average (about 13-fold in a rate at 280 °C), and by far more with bulky ligands, so it's shifted to match a like calculated state where there is one. Every site is taken to cover 0.2 nm², to match the calculated one, to ignore its neighbours and to trap each molecule that strikes it while it's empty. Desorption follows from that by detailed balance. “At once” marks a constant over kT/h, about 10¹³ s⁻¹, where this theory fails and no spread is given. A reaction's rate is how fast an unreacted site is converted for good, if that were its only reaction. A layer's group that leaves as a molecule counts as lost only once it's in the gas. The rate includes the wait for a molecule, so it can't exceed the collisions, and methods that all reach that limit may still differ on the barrier. Tunnelling, other conformers and a weakly bound molecule's free gliding are left out, so the spread isn't the whole error. These are single steps on an ideal face, and not rates of growth.", "celsius": [150, 250, 350, 450], "gas_pressure_Pa": 10, "log10_collisions_with_a_site_per_second": [4.8, 4.7, 4.7, 4.7], "the_whole_molecule": {"vibrations": "calculated", "entropy_of_adsorption_J_per_mol_K_at_250_C_and_1_bar": -133, "desorption": {"log10_prefactor_per_second_at_250_C": 15.5, "arrhenius_activation_energy_eV_at_250_C": {"r²SCAN+rVV10": 0.45, "rev-vdW-DF2": 0.4, "optB88-vdW": 0.44, "HSE06-D3(BJ)": 0.41, "ωB97M-V": 0.39}, "log10_rate_constant_per_second": {"r²SCAN+rVV10": [10.1, 11.2, 11.9, 12.3], "rev-vdW-DF2": [10.7, 11.7, 12.3, 12.7], "optB88-vdW": [10.2, 11.3, 11.9, 12.4], "HSE06-D3(BJ)": [10.5, 11.5, 12.1, 12.6], "ωB97M-V": [10.8, 11.7, 12.3, 12.7], "spread": [0.7, 0.5, 0.4, 0.4]}}, "log10_share_of_sites_taken_if_it_did_not_react": {"r²SCAN+rVV10": [-5.4, -6.4, -7.2, -7.7], "rev-vdW-DF2": [-6.0, -6.9, -7.6, -8.0], "optB88-vdW": [-5.5, -6.5, -7.2, -7.7], "HSE06-D3(BJ)": [-5.8, -6.8, -7.4, -7.9], "ωB97M-V": [-6.1, -7.0, -7.6, -8.1], "spread": [0.7, 0.6, 0.4, 0.4]}}, "reactions": [{"equation": "C₅H₁₃O₃Si* + H₂O → C₅H₁₄O₃Si + OH*", "vibrations": "calculated", "over_its_transition_state_from_the_bound_molecule": {"log10_prefactor_per_second_at_250_C": 11.8, "arrhenius_activation_energy_eV_at_250_C": {"r²SCAN+rVV10": 1.03, "rev-vdW-DF2": 1.0, "optB88-vdW": 1.03, "HSE06-D3(BJ)": 1.12, "ωB97M-V": 1.14}, "log10_rate_constant_per_second": {"r²SCAN+rVV10": [-0.5, 1.9, 3.5, 4.6], "rev-vdW-DF2": [-0.1, 2.2, 3.7, 4.8], "optB88-vdW": [-0.5, 1.9, 3.5, 4.6], "HSE06-D3(BJ)": [-1.6, 1.0, 2.7, 4.0], "ωB97M-V": [-1.7, 0.9, 2.6, 3.9], "spread": [1.6, 1.3, 1.1, 0.9]}}, "log10_reverse_rate_constant_per_second": {"r²SCAN+rVV10": [4.6, 5.9, 6.7, 7.3], "rev-vdW-DF2": [4.1, 5.5, 6.4, 7.0], "optB88-vdW": [4.7, 5.9, 6.8, 7.4], "HSE06-D3(BJ)": [3.7, 5.1, 6.1, 6.8], "ωB97M-V": [4.0, 5.4, 6.3, 6.9], "spread": [1.0, 0.8, 0.7, 0.6]}, "desorption_of_its_by_product": {"log10_prefactor_per_second_at_250_C": 20.0, "arrhenius_activation_energy_eV_at_250_C": {"r²SCAN+rVV10": 1.4, "rev-vdW-DF2": 1.31, "optB88-vdW": 1.62, "HSE06-D3(BJ)": 1.62, "ωB97M-V": 1.42}, "log10_rate_constant_per_second": {"r²SCAN+rVV10": [3.3, 6.5, 8.7, 10.2], "rev-vdW-DF2": [4.5, 7.5, 9.5, 10.9], "optB88-vdW": [0.7, 4.4, 6.9, 8.7], "HSE06-D3(BJ)": [0.7, 4.4, 6.9, 8.7], "ωB97M-V": [3.1, 6.4, 8.6, 10.1], "spread": [3.8, 3.1, 2.6, 2.2]}}, "log10_chance_that_a_colliding_molecule_reacts_before_it_leaves": {"r²SCAN+rVV10": [-11.9, -9.4, -8.4, -7.7], "rev-vdW-DF2": [-11.0, -9.5, -8.5, -7.8], "optB88-vdW": [-14.7, -10.9, -8.7, -7.8], "HSE06-D3(BJ)": [-15.2, -11.4, -9.5, -8.6], "ωB97M-V": [-13.5, -10.9, -9.7, -8.9], "spread": [4.2, 2.0, 1.3, 1.2]}, "log10_rate_per_site_per_second_if_it_were_the_only_reaction": {"r²SCAN+rVV10": [-7.2, -4.7, -3.7, -3.0], "rev-vdW-DF2": [-6.2, -4.7, -3.8, -3.2], "optB88-vdW": [-10.0, -6.2, -4.0, -3.1], "HSE06-D3(BJ)": [-10.4, -6.6, -4.8, -3.9], "ωB97M-V": [-8.7, -6.2, -5.0, -4.2], "spread": [4.2, 1.9, 1.3, 1.2]}}, {"equation": "C₅H₁₃O₂Si* + H₂O → C₅H₁₄O₃Si + H*", "vibrations": "calculated and estimated", "over_its_transition_state_from_the_bound_molecule": {"log10_prefactor_per_second_at_250_C": 11.8, "log10_rate_constant_per_second": {"r²SCAN+rVV10": [-15.8, -10.5, -7.0, -4.4], "rev-vdW-DF2": [-16.1, -10.8, -7.2, -4.5], "optB88-vdW": [-17.0, -11.5, -7.7, -5.0], "HSE06-D3(BJ)": [-18.5, -12.7, -8.7, -5.9], "ωB97M-V": [-16.9, -11.4, -7.7, -5.0], "spread": [2.7, 2.2, 1.7, 1.5]}}, "log10_rate_per_site_per_second_if_it_were_the_only_reaction": {"r²SCAN+rVV10": [-21.2, -17.0, -14.1, -12.0], "rev-vdW-DF2": [-22.1, -17.7, -14.7, -12.6], "optB88-vdW": [-22.4, -18.0, -15.0, -12.8], "HSE06-D3(BJ)": [-24.2, -19.4, -16.2, -13.8], "ωB97M-V": [-23.0, -18.5, -15.4, -13.1], "spread": [3.0, 2.4, 2.1, 1.8]}}]}, "notes_on_the_results": {"doubts": ["The layer is crowded, in that its weakest molecule gains 0.3 eV less than a lone one in r²SCAN+rVV10. Any one molecule's loss can relieve that, so a fast loss may only thin the layer."]}, "run_times": ["r²SCAN+rVV10 relaxation, with the learned potential PET-MAD choosing the steps, 10 runs (122 to 145 atoms): 61 to 435 s each on 16 vCPUs (AMD EPYC, Intel Xeon).", "r²SCAN+rVV10 single point, with a search for lower electronic states, 19 runs (122 to 145 atoms): 124 to 620 s each on 16 vCPUs (AMD EPYC, Intel Xeon).", "r²SCAN+rVV10 relaxation of a molecule in the DFT code, with the learned potential PET-MAD choosing the steps, 3 runs (3 to 23 atoms): 14 to 143 s each on 8 vCPUs (AMD EPYC, Intel Xeon).", "r²SCAN+rVV10 single point of a molecule in the DFT code, with a search for lower electronic states, 3 runs (3 to 23 atoms): 15 to 76 s each on 8 vCPUs (AMD EPYC, Intel Xeon).", "search for the step's paths with the learned potential PET-MAD and D3(BJ), 2 runs (145 atoms): 6,960 to 8,560 s each on 32 vCPUs (AMD EPYC).", "r²SCAN+rVV10 search for saddles and their ends in the DFT code, with the learned potential PET-MAD choosing the steps, 2 runs (145 atoms): 3,409 to 4,669 s each on 16 vCPUs (Intel Xeon).", "anneals by molecular dynamics, and relaxations with a learned potential, and not DFT, 2 runs (122 atoms): 21 to 51 s each on one shared H100.", "rev-vdW-DF2 single point of a molecule in the DFT code, with a search for lower electronic states, 3 runs (3 to 23 atoms): 9 to 169 s each on 8 vCPUs (AMD EPYC, Intel Xeon).", "optB88-vdW single point of a molecule in the DFT code, with a search for lower electronic states, 3 runs (3 to 23 atoms): 16 to 161 s each on 8 vCPUs (AMD EPYC, Intel Xeon).", "HSE06-D3(BJ) single point of a molecule in the DFT code, with a search for lower electronic states (3 atoms): 10 s on 8 vCPUs (AMD EPYC).", "ωB97M-V single point of a molecule in the DFT code, with a search for lower electronic states (3 atoms): 44 s on 8 vCPUs (AMD EPYC).", "HSE06-D3(BJ) single point of a molecule in the DFT code, with a search for lower electronic states, 2 runs (23 atoms): 34 to 103 s each on 16 vCPUs (AMD EPYC, Intel Xeon).", "ωB97M-V single point of a molecule in the DFT code, with a search for lower electronic states, 2 runs (23 atoms): 228 to 246 s each on 16 vCPUs (Intel Xeon).", "rev-vdW-DF2 single point, with a search for lower electronic states (142 atoms): 140 s on 16 vCPUs (Intel Xeon).", "optB88-vdW single point, with a search for lower electronic states (142 atoms): 79 s on 16 vCPUs (Intel Xeon).", "HSE06-D3(BJ) single point, with a search for lower electronic states (142 atoms): 25 s on one H100.", "ωB97M-V single point, with a search for lower electronic states (142 atoms): 60 s on one H100.", "rev-vdW-DF2 single points on 4 structures in the DFT code, with a search for lower electronic states (145 atoms): 253 s on 16 vCPUs (AMD EPYC).", "optB88-vdW single points on 4 structures in the DFT code, with a search for lower electronic states (145 atoms): 460 s on 16 vCPUs (Intel Xeon).", "HSE06-D3(BJ) single points on 4 structures in the DFT code, with a search for lower electronic states (145 atoms): 1,714 s on 16 vCPUs (AMD EPYC).", "ωB97M-V single points on 4 structures in the DFT code, with a search for lower electronic states (145 atoms): 10,941 s on 16 vCPUs (Intel Xeon).", "rev-vdW-DF2 single points on 5 structures in the DFT code, with a search for lower electronic states (145 atoms): 611 s on 16 vCPUs (Intel Xeon).", "optB88-vdW single points on 5 structures in the DFT code, with a search for lower electronic states (145 atoms): 863 s on 16 vCPUs (Intel Xeon).", "HSE06-D3(BJ) single points on 5 structures in the DFT code, with a search for lower electronic states (145 atoms): 9,513 s on 16 vCPUs (Intel Xeon).", "ωB97M-V single points on 5 structures in the DFT code, with a search for lower electronic states (145 atoms): 8,746 s on 16 vCPUs (AMD EPYC).", "r²SCAN+rVV10 force constants by finite differences in the DFT code, 13 runs (122 to 145 atoms): 182 to 1,604 s each on 16 vCPUs (AMD EPYC).", "r²SCAN+rVV10 force constants by finite differences in the DFT code, 2 runs (3 to 23 atoms): 57 to 1,042 s each on 8 vCPUs (AMD EPYC)."]}